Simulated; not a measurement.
{"formula": "BiCuMgS3", "space_group": "P2_1/m", "property": "orbital make-up of the electronic states", "method": {"name": "r²SCAN, with Löwdin's projections of the states", "program": "our DFT code", "known_error": "In our tests on 61 crystals, our DFT code and VASP agreed within 0.05 eV on a centre and 1 point on a share nine times in ten, but another choice of orbitals often changes a share by 10 to 60% of itself, and typically moves a centre by 0.1 eV, or by 0.3 for an early metal's d and 0.7 for a metal's p."}, "notes": ["Our DFT code projects the states on free atoms' orbitals, made orthogonal by Löwdin's method, and our own script averages over energy, so counts and shares are approximate.", "A shell's centre is the mean energy of the middle 80% of its filled states, over all its element's atoms, and its marks are the means around their 10% and 90% points. Its count includes its share of the bonds, so a formally empty shell has one too.", "Energies are from the valence-band top, and states are counted down to −12 eV, or −17 for Bi 6s, Bi 6p and S 3p. A shell may have gaps between its marks, so its centre is a mean and needn't be a level. Weight in a distant band can pull a mark far out, and the centre too.", "The shares of the highest filled and the lowest empty state are means over any states that are degenerate with them. Those within 0.3 eV can differ, since a flatter band nearby can outweigh that state.", "The rest of the states lies in shells that aren't named, such as most elements' outer s, or in no orbital, as between the atoms. Most metals' empty p shells aren't projected on, so their neighbours' counts and shares take in part of that weight.", "These states are calculated without spin–orbit coupling, which would split Bi 6p, and could mix or swap the make-up of the band edges.", "The remaining notes are on the crystal's structure and ground state.", "The ground state's two gaps alone don't show whether spin–orbit coupling has inverted the bands.", "r²SCAN puts Cu's and Ag's filled d levels too high, so such a compound's gap is typically 0.6 to 1.1 eV too narrow, and can close.", "With spin–orbit coupling a gap in r²SCAN is usually too narrow, unless the bands are inverted, so it needn't be nearer the real one than the gap without."], "values": {"filled_shells": {"Bi 6s": {"electrons_per_atom": 2.0, "centre_eV": -11.32, "lower_mark_eV": -14.7, "upper_mark_eV": -4.8}, "Bi 6p": {"electrons_per_atom": 2.1, "centre_eV": null, "lower_mark_eV": null, "upper_mark_eV": -2.4}, "Cu 3d": {"electrons_per_atom": 9.7, "centre_eV": -2.43, "lower_mark_eV": -4.3, "upper_mark_eV": -1.1}, "S 3p": {"electrons_per_atom": 5.0, "centre_eV": -3.72, "lower_mark_eV": -5.9, "upper_mark_eV": -1.5}}, "shares_within_0.3_eV_of_the_valence_band_top_percent": {"Cu 3d": 48, "S 3p": 43, "Bi 6p": 5, "the rest": 3}, "shares_within_0.3_eV_of_the_conduction_band_bottom_percent": {"Bi 6p": 56, "S 3p": 17, "Cu 3d": 3, "the rest": 24}, "shares_of_the_highest_filled_state_percent": {"S 3p": 48, "Cu 3d": 48, "Bi 6p": 4, "the rest": 1}, "shares_of_the_lowest_empty_state_percent": {"Bi 6p": 62, "S 3p": 8, "Cu 3d": 1, "the rest": 28}}, "structure": {"cell": {"a": 7.793, "b": 3.857, "c": 8.235, "beta": 103.99}, "sites": [["Bi", "2e", 0.1905, 0.25, 0.2154], ["Cu", "2e", 0.0888, 0.25, 0.566], ["Mg", "2e", 0.6665, 0.25, 0.1682], ["S", "2e", 0.0993, 0.25, 0.8631], ["S", "2e", 0.5734, 0.25, 0.8517], ["S", "2e", 0.766, 0.25, 0.4816]], "relaxed_in": "r²SCAN", "starting_structure": "a calculated one from the Alexandria database"}, "ground_state": {"method": "r²SCAN", "program": "our DFT code", "energy_above_hull_meV_per_atom": 78, "magnetic_order": "none"}, "notes_on_the_results": {"notes": ["Part of Bi 6p lies far down, among the s bands, which pull its lower mark down to −13.2 eV, and can pull its centre too, which comes out at −5.64 eV, so neither is given as a value."]}, "run_times": {"this_property": ["Our DFT code, r²SCAN single point with density of states (12 atoms, 128 k-points, 840-point k-mesh for the density of states): 29 s on 16 vCPUs (AMD EPYC)."]}}